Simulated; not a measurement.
{"formula": "Mo2SeS3", "space_group": "P3m1", "property": "band gap", "method": {"name": "HSE06, without phonons or spin–orbit coupling, but for the values that name the coupling", "program": "dft", "known_error": "In our tests on 150 semiconductors to which it gave 1 to 4 eV, HSE06 missed the measured gap by 0.3 eV on average, and was up to about 1 eV too narrow in ionic ones."}, "values": {"band_gap_eV": 1.17, "gap_type": "indirect", "valence_top_at": "Γ", "conduction_bottom_at": "K", "least_direct_gap_eV": 1.62, "least_direct_gap_at": "K", "band_gap_with_spin_orbit_eV": 1.16}, "measured": ["Measured on Mo2SeS3 (alloy, P63/mmc): optical gap 1.79 eV (1 layer, photoluminescence)."], "structure": {"cell": {"a": 3.205, "c": 12.596}, "sites": [["Mo", "1a", 0, 0, 0], ["Mo", "1b", "1/3", "2/3", 0.4899], ["Se", "1a", 0, 0, 0.6252], ["S", "1a", 0, 0, 0.3682], ["S", "1b", "1/3", "2/3", 0.1228], ["S", "1b", "1/3", "2/3", 0.8773]], "relaxed_in": "r²SCAN+rVV10", "starting_structure": "a calculated one from the Materials Project"}, "ground_state": {"method": "r²SCAN+rVV10", "program": "dft", "energy_above_hull_meV_per_atom": 7, "band_gap_eV": 0.8, "magnetic_order": "none"}, "notes_on_the_results": {"notes": ["The gap with spin–orbit coupling is HSE06's, less the 0.01 eV that the coupling takes from the gap in r²SCAN on this structure.", "The remaining notes are on the crystal's structure and ground state.", "An estimate puts this formula's other structure higher. It rests on a stored DFT result in the DFT code's r²SCAN, shifted by a fit to the scale of the DFT code's r²SCAN+rVV10. Only the shift depends on a structure that a learned potential relaxed."]}, "run_times": {"this_property": ["HSE06 single point with band energies (6 atoms, 225 k-points, bands at 1 k-point): 2.0 min on 16 vCPUs (Intel Xeon).", "HSE06 single point (6 atoms, 225 k-points): 40 s on 16 vCPUs (Intel Xeon).", "r²SCAN single point, 2 runs (6 atoms): 4 s (98 k-points) and 9 s (432 k-points) on 4 vCPUs (Intel Xeon).", "r²SCAN single point with band energies, 2 runs (6 atoms, 225 k-points): 7 s (bands at 17 k-points) and 23 s (bands at 179 k-points) on 4 vCPUs (Intel Xeon).", "r²SCAN+SOC single point with band energies (6 atoms, 225 k-points, with a search for the band edges): 36 s on 16 vCPUs (Intel Xeon).", "Together these used 55 vCPU-minutes.", "Of these, the runs added for a study of the band edges with spin–orbit coupling used 12 vCPU-minutes."]}}